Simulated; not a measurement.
{"formula": "Ba3MgRh2O9", "space_group": "P6_3/mmc", "property": "lattice thermal conductivity", "of": {"temperature_K": 600}, "method": {"name": "the phonons' Boltzmann equation with three-phonon, four-phonon and isotope scattering but none by electrons or spins, and wave-like tunnelling between branches, on forces from r²SCAN", "program": "The DFT code, phono3py 4.13 and FourPhonon 1.3, with our own scripts for the force constants", "known_error": "In our test on six metals, against the lattice's part in published calculations that have the electrons' scattering, three came within 15% and three were about 2 to 4 times too high, and four carbides and nitrides that we checked for their high values were 4 to 9 times too high."}, "notes": ["The crystal is taken as perfectly ordered, and any mixing of its elements on one kind of site, as in a solid solution, would usually lower the conductivity, and greatly if their masses differ widely.", "The conductivity is a mean over directions, for the perfect lattice as it is at 0 K, whether or not that survives to this temperature.", "The force constants were fitted to the forces in 22 randomly displaced supercells, without the long-range forces of Born charges, which need a gap.", "In r²SCAN the crystal has no gap, or one of under 0.1 eV. Heat that electrons carry, which is most of a good metal's, is left out, and so is their scattering of phonons. In our test, InAs, InSb and black phosphorus, whose calculated gaps are under 0.1 eV, came within 13% of their measured conductivities. Cu, TiC and θ-TaN came within 15% of the lattice's part in published calculations that have that scattering, but W was 4 times as high. Al was about 2 to 3.5 times as high as published even without it. TiN, HfN, TaC and NbC, which were checked for their high values, were 4 to 9 times as high as published lattice parts.", "The strongest bonds set the cubic forces' share, which says little of a loosely held atom.", "The carriers' medians are weighted by the heat that each mode carries, and that of the free path needn't be the product of the other two. These medians follow whichever modes still carry the heat, so more scattering can raise them.", "Branches are counted from the lowest at each wavevector.", "The phonons' mesh has 147 wavevectors, and a listed mode's share of the heat is that of all its equivalent wavevectors together. The modes nearest Γ also stand for the longer waves that the mesh misses, so their shares, and those of the lowest frequencies, depend on the mesh.", "Tunnelling between branches is in the conductivity, and is left out of the shares of the heat and of the medians.", "An element's sites are numbered in the order in which the structure lists them.", "The heat capacity and the diffusivity too are the vibrations' alone.", "The supercells' electrons are smeared by 0.2 eV, which weakens any anomaly that comes from the Fermi surface.", "Wavevectors q are in the reciprocal axes of the conventional cell.", "The remaining notes are on the crystal's structure and ground state.", "Without a U, r²SCAN can turn an insulating oxide or halide with moments into a metal.", "r²SCAN can give a metal moments that are too large, or that the real one lacks, and can choose the wrong order."], "caution": "Some of these results are doubtful; see the notes after them.", "values": {"conductivity_W_per_m_K": 1.9, "conductivity_by_axis_W_per_m_K": {"a": 1.9, "b": 1.9, "c": 2.0}, "isotopically_pure_conductivity_W_per_m_K": 1.9, "conductivity_in_100_nm_grains_W_per_m_K": 1.7, "conductivity_by_axis_within_one_100_nm_grain_W_per_m_K": {"a": 1.6, "b": 1.6, "c": 1.7}, "frequency_below_which_heat_is_carried_in_100_nm_grains_cm-1": {"50%": 61, "90%": 227}, "percent_of_heat_by_the_lowest_three_branches_in_100_nm_grains": 51, "lattice_thermal_diffusivity_mm2_per_s": 0.67, "isochoric_heat_capacity_MJ_per_m3_K": 2.89, "heat_carriers": {"median_free_path_nm": 14, "median_speed_km_per_s": 2.6, "median_lifetime_ps": 4.9, "percent_of_heat_capacity_that_carries_half_the_heat": 0.62}, "frequency_below_which_heat_is_carried_cm-1": {"50%": 54, "90%": 202}, "percent_of_heat_by_frequency_cm-1": {"0 to 50": 32, "50 to 100": 48, "100 to 150": 6, "150 to 200": 4, "200 to 250": 3, "250 to 300": 2, "over 300": 5}, "percent_of_heat_by_branch": {"1": 16, "2": 22, "3": 16, "4": 5, "5": 14, "6": 1, "7 to 90": 26}, "modes_that_carry_the_most_heat": [{"branch": 3, "at": "q = (1/7, 0, 0)", "equivalent_wavevectors": 6, "frequency_cm-1": 52, "speed_km_per_s": 4.8, "lifetime_ps": 9.2, "percent_of_heat": 11.1}, {"branch": 2, "at": "q = (1/7, 0, 1/3)", "equivalent_wavevectors": 12, "frequency_cm-1": 39, "speed_km_per_s": 2.9, "lifetime_ps": 10, "percent_of_heat": 7.6}, {"branch": 5, "at": "q = (1/7, 0, 1/3)", "equivalent_wavevectors": 12, "frequency_cm-1": 62, "speed_km_per_s": 4.2, "lifetime_ps": 5.1, "percent_of_heat": 7.6}, {"branch": 5, "at": "q = (0, 0, 1/3)", "equivalent_wavevectors": 2, "frequency_cm-1": 44, "speed_km_per_s": 5.0, "lifetime_ps": 16, "percent_of_heat": 6.2}, {"branch": 2, "at": "q = (1/7, 0, 0)", "equivalent_wavevectors": 6, "frequency_cm-1": 31, "speed_km_per_s": 3.0, "lifetime_ps": 11, "percent_of_heat": 5.4}, {"branch": 1, "at": "q = (1/7, 0, 1/3)", "equivalent_wavevectors": 12, "frequency_cm-1": 37, "speed_km_per_s": 2.9, "lifetime_ps": 7.0, "percent_of_heat": 5.0}, {"branch": 1, "at": "q = (1/7, 0, 0)", "equivalent_wavevectors": 6, "frequency_cm-1": 25, "speed_km_per_s": 2.6, "lifetime_ps": 8.1, "percent_of_heat": 2.9}, {"branch": 1, "at": "q = (1/7, 1/7, 1/3)", "equivalent_wavevectors": 12, "frequency_cm-1": 52, "speed_km_per_s": 2.5, "lifetime_ps": 5.4, "percent_of_heat": 2.3}], "heat_capacity_weighted_anharmonic_linewidth_percent_of_frequency": 3.9, "cubic_forces_at_classical_thermal_displacements_percent_of_harmonic": 23, "four_phonon_percent_of_heat_carrying_phonons_scattering": 13, "tunnelling_percent_of_conductivity": 20}, "structure": {"cell": {"a": 5.755, "c": 14.186}, "sites": [["Ba", "2b", 0, 0, 0.25], ["Ba", "4f", "1/3", "2/3", 0.0879], ["Mg", "2a", 0, 0, 0], ["Rh", "4f", "1/3", "2/3", 0.6545], ["O", "6h", 0.5171, 0.0342, 0.25], ["O", "12k", 0.1711, 0.3422, 0.5822]], "relaxed_in": "r²SCAN", "starting_structure": "a guess, made by putting other elements into another crystal's structure, and relaxing or resizing it with learned potentials"}, "ground_state": {"method": "r²SCAN", "program": "dft", "energy_above_hull_meV_per_atom": 0, "magnetic_order": "antiferromagnetic", "kind_of_order_is_decided_in_this_method": false}, "notes_on_the_results": {"notes": ["The forces are those of the antiferromagnetic state that was calculated, at 0 K. Its spins then have less symmetry than the crystal, so the fit averages the force constants over their domains, and misses the harmonic forces by 2.5%. Heat that the spins carry is left out, and so is their scattering of phonons. That scattering would lower the lattice's part, above all where the spins are disordered.", "The conductivity would be 13% higher without four-phonon scattering, and unchanged in the relaxation-time approximation.", "Our own correction for the longest sound waves, which phono3py's mesh samples poorly, gives 15% of the conductivity.", "The grains' walls are taken to scatter every phonon. The conductivity in grains includes 0.39 W/(m K) of tunnelling, which was calculated again with the walls' scattering added to the modes' widths. The values by axis within one grain include tunnelling.", "Tunnelling isn't calculated again for the mean values without four-phonon scattering and with one isotope of each element, but is held at 0.39 W/(m K).", "By the fitted force constants, the lowest optical mode at Γ is 58 cm⁻¹, moving the atoms mostly perpendicular to c, with 59% of its kinetic energy on Ba (59% on Ba2), 22% on O (20% on O2) and 15% on Rh; and the lowest mode of the waves that double the cell, at A, is 31 cm⁻¹, moving the atoms mostly perpendicular to c, with 55% of its kinetic energy on Ba (38% on Ba2 and 17% on Ba1), 24% on Rh and 19% on O (13% on O2). Under 40 cm⁻¹ the fit can be off by tens of cm⁻¹, and can hide a weak instability. A mode can be low because its atoms are heavy, so these shares needn't show which atom is held most loosely.", "A separate calculation of its harmonic spectrum, by frozen waves, found no imaginary mode at its own wavevectors.", "The remaining notes are on the crystal's structure and ground state.", "The magnetic order is undecided, since the lowest states are too close to rank with confidence.", "In its magnetic order, a distortion shifts atoms by up to 0.02 Å, which is averaged out in the structure that is given.", "The ground state leaves out spin–orbit coupling, which is strong on Rh, and can change or remove the moments, and with them the order and any gap."]}, "run_times": {"this_property": ["Drawing of randomly displaced supercells: 5 s on 4 vCPUs (AMD EPYC).", "r²SCAN single point, 18 runs (spin-polarised): from 3.9 min (180 atoms, 10 k-points) to 10 min (300 atoms, 2×2×2 k-mesh) on 16 vCPUs (AMD EPYC), summing to 2.3 h.", "r²SCAN single point, 8 runs (spin-polarised): from 5.5 min (180 atoms, 3×3×3 k-mesh) to 12 min (300 atoms, 12 k-points) on 32 vCPUs, summing to 62 min.", "phono3py and FourPhonon, phonon Boltzmann transport with three-phonon scattering and randomly sampled four-phonon processes, after a fit of force constants to given forces (30 atoms, 147 three-phonon q-points): 2.9 min on 16 vCPUs (AMD EPYC).", "Together these used 70 vCPU-hours."]}}